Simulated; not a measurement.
{"formula": "BaHfS3", "space_group": "Pnma", "property": "Raman spectrum", "method": {"name": "harmonic modes at Γ, from force constants, Born charges and Raman tensors by perturbation theory in r²SCAN, with Placzek's formula for a powder's areas at 532 nm and 300 K, off resonance", "program": "The DFT code, with our own scripts for the modes, their symmetries and their areas", "known_error": "In our tests on 40 insulators, half of 110 measured Raman lines were met within 1.4%, and nine in ten within 7%; the line of largest area was the one that is measured strongest in 8 of 10 crystals (whose spectra we took from memory), and no efficiency was set against a measured one."}, "notes": ["Strongest means of largest area. Widths aren't calculated, and a narrow line may stand taller.", "Only a few kinds of bond are examined in naming a mode's motion, so it may also stretch others.", "The values leave out spin–orbit coupling.", "The remaining notes are on the crystal's structure and ground state.", "The gap in r²SCAN is typically 20 to 30% too narrow, by our tests.", "With spin–orbit coupling a gap in r²SCAN is usually too narrow, so it needn't be nearer the real one than the gap without."], "caution": "Some of these results are doubtful; see the notes after them.", "values": {"lines_allowed_by_symmetry": 24, "strongest_line_cm-1": 140, "strongest_line_percent_of_area": 21, "strongest_line_efficiency_1e-9_per_cm_per_sr": 450, "total_efficiency_1e-9_per_cm_per_sr": 2200, "lines": [{"frequency_cm-1": 55, "symmetry": "Ag", "area_percent_of_strongest": 39, "kinetic_energy_and_motion": "Ba 88%"}, {"frequency_cm-1": 64, "symmetry": "B2g", "area_percent_of_strongest": 51, "kinetic_energy_and_motion": "Ba 93%"}, {"frequency_cm-1": 77, "symmetry": "Ag", "area_percent_of_strongest": 6, "kinetic_energy_and_motion": "Ba 76%, S 24%"}, {"frequency_cm-1": 78, "symmetry": "B3g", "area_percent_of_strongest": 1, "kinetic_energy_and_motion": "Ba 99%"}, {"frequency_cm-1": 79, "symmetry": "B2g", "area_percent_of_strongest": "<1", "kinetic_energy_and_motion": "Ba 84%, S 16%"}, {"frequency_cm-1": 81, "symmetry": "B1g", "area_percent_of_strongest": "<1", "kinetic_energy_and_motion": "Ba 57%, S 43%"}, {"frequency_cm-1": 88, "symmetry": "B2g", "area_percent_of_strongest": 48, "kinetic_energy_and_motion": "S 82%, Ba 18%"}, {"frequency_cm-1": 96, "symmetry": "Ag", "area_percent_of_strongest": 53, "kinetic_energy_and_motion": "S 76%, Ba 24%"}, {"frequency_cm-1": 111, "symmetry": "B1g", "area_percent_of_strongest": "<1", "kinetic_energy_and_motion": "S 62%, Ba 38%"}, {"frequency_cm-1": 140, "symmetry": "Ag", "area_percent_of_strongest": 100, "kinetic_energy_and_motion": "S 95%"}, {"frequency_cm-1": 165, "symmetry": "Ag", "area_percent_of_strongest": 14, "kinetic_energy_and_motion": "S 96%"}, {"frequency_cm-1": 169, "symmetry": "B3g", "area_percent_of_strongest": "<1", "kinetic_energy_and_motion": "S 100%"}, {"frequency_cm-1": 179, "symmetry": "B1g", "area_percent_of_strongest": 1, "kinetic_energy_and_motion": "S 96%"}, {"frequency_cm-1": 179, "symmetry": "B2g", "area_percent_of_strongest": "<1", "kinetic_energy_and_motion": "S 98%"}, {"frequency_cm-1": 210, "symmetry": "B2g", "area_percent_of_strongest": 11, "kinetic_energy_and_motion": "S 99%"}, {"frequency_cm-1": 216, "symmetry": "B3g", "area_percent_of_strongest": 6, "kinetic_energy_and_motion": "S 99%"}, {"frequency_cm-1": 221, "symmetry": "Ag", "area_percent_of_strongest": 81, "kinetic_energy_and_motion": "S 99%"}, {"frequency_cm-1": 229, "symmetry": "B2g", "area_percent_of_strongest": 53, "kinetic_energy_and_motion": "S 99%"}, {"frequency_cm-1": 298, "symmetry": "B1g", "area_percent_of_strongest": 2, "kinetic_energy_and_motion": "S 100%; stretches Hf–S"}, {"frequency_cm-1": 298, "symmetry": "B3g", "area_percent_of_strongest": 4, "kinetic_energy_and_motion": "S 100%; stretches Hf–S"}, {"frequency_cm-1": 310, "symmetry": "Ag", "area_percent_of_strongest": 6, "kinetic_energy_and_motion": "S 100%; stretches Hf–S"}, {"frequency_cm-1": 399, "symmetry": "B1g", "area_percent_of_strongest": 1, "kinetic_energy_and_motion": "S 99%; stretches Hf–S"}, {"frequency_cm-1": 415, "symmetry": "B2g", "area_percent_of_strongest": "<1", "kinetic_energy_and_motion": "S 100%; stretches Hf–S"}, {"frequency_cm-1": 434, "symmetry": "B3g", "area_percent_of_strongest": "<1", "kinetic_energy_and_motion": "S 100%; stretches Hf–S"}], "optical_modes_by_where_symmetry_allows_them": {"Raman": "7Ag + 5B1g + 7B2g + 5B3g", "infrared": "9B1u + 7B2u + 9B3u", "neither Raman nor infrared": "8Au"}, "mean_electronic_permittivity": 7.61}, "structure": {"cell": {"a": 7.059, "b": 9.96, "c": 7.012}, "sites": [["Ba", "4c", 0.0412, 0.25, 0.4917], ["Hf", "4a", 0, 0, 0], ["S", "4c", 0.4961, 0.25, 0.5591], ["S", "8d", 0.2144, 0.5308, 0.7147]], "relaxed_in": "r²SCAN", "starting_structure": "a calculated one from the Materials Project"}, "ground_state": {"method": "r²SCAN", "program": "dft", "energy_above_hull_meV_per_atom": 0, "magnetic_order": "none"}, "notes_on_the_results": {"notes": ["The line at 221 cm⁻¹ is 81% as strong as the strongest, so a small error could make them change places.", "In the vibration at 140 cm⁻¹, with the largest move of an atom taken as 0.1 Å, the first-order changes of length include +0.01 to +0.02 Å for Hf–S (2.52 to 2.53 Å long) and −0.08 to +0.03 Å for Ba–S (3.17 to 3.43 Å long, and changing most at 3.18).", "For the three strongest lines, the sites with at least 15% of the kinetic energy are: S2 (51%) and S1 (43%) in the Ag line at 140 cm⁻¹; S1 (55%) and S2 (44%) in the Ag line at 221 cm⁻¹; S2 (63%) and Ba (24%) in the Ag line at 96 cm⁻¹. An element's sites are numbered in the structure's order.", "With a least direct gap of only 1.57 eV in r²SCAN, the Raman strengths are rough, and in our test a gap of 1.2 eV gave ZnO the wrong strongest line. They grow fast as a gap narrows, so any error in the gap shows in them, and a laser of 2.33 eV that is near the real gap, or above it, gives other strengths, by resonance.", "A separate calculation of its harmonic spectrum, by frozen waves, found no imaginary mode at its own wavevectors.", "The remaining notes are on the crystal's structure and ground state.", "Learned potentials relaxed some other structures of this formula and put them higher, and DFT didn't calculate them, so one may still be lower."]}, "run_times": {"this_property": ["r²SCAN DFPT Γ-point phonons, permittivity and Born charges with their ground state (20 atoms, 36 k-points, further k-points of its own for the field's response): 2.9 min on 16 vCPUs (AMD EPYC).", "r²SCAN DFPT Raman tensors and χ⁽²⁾ with their ground state (20 atoms, 48 k-points, 384-point k-mesh for the density and further k-points of its own for the field's response): 10 min on 16 vCPUs (AMD EPYC).", "Together these used 3.5 vCPU-hours."]}}